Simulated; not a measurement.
{"formula": "Ti2MoTe6", "space_group": "C2/m", "property": "one free layer's structure and bands, and the energy to peel it off the crystal", "method": {"name": "r²SCAN+rVV10", "program": "dft", "known_error": "Layers with moments or a Hubbard U are all but untested against measurement, and in our tests of r²SCAN+rVV10 on others its exfoliation energies lay within the wide scatter of measurements for three crystals and 35% under the one measurement for a fourth, and of gapless layers only graphene has been compared, whose work function it put 0.3 eV too low."}, "notes": ["The layer's values leave out spin–orbit coupling.", "The free layer keeps the order of spins that it has within the crystal, and no other was tried.", "r²SCAN can give a metal moments that the real one lacks, so the layer's may be false, and so may the bands that it has with them.", "The crystal's spins or orbitals distort it. The bulk structure given here averages that out, but the layer keeps it, and its strain and contacts are counted from the distorted crystal.", "The shortest contact between the crystal's layers is Te–Te.", "The layer was relaxed with about 14 Å of vacuum between its images, keeping its symmetry, and wasn't tested for distortions or unstable vibrations. Its cell is converged to about 0.3% by its stress, with any steps made between relaxations in fixed cells.", "The space group and the ground state are the bulk crystal's, as are the sizes of the errors in the later notes, though their warnings about the method hold for the layer too.", "The remaining notes are on the crystal's structure and ground state.", "r²SCAN+rVV10 can give a metal moments that are too large, or that the real one lacks, and can choose the wrong order."], "caution": "Some of these results are doubtful; see the notes after them.", "values": {"exfoliation_energy_meV_per_Å2": 20.8, "exfoliation_energy_meV_per_atom": 82, "exfoliation_energy_from_a_better_stacking_meV_per_Å2": 22.0, "layer_band_gap_eV": 0.0, "layer_states_at_fermi_level_per_eV_per_atom": 0.35, "layer_work_function_eV": 4.96, "layer_magnetic_order": "antiferromagnetic", "layer_thickness_between_outermost_nuclei_Å": 3.56, "layer_strain_when_freed_percent": 0.0, "layer_spacing_in_the_crystal_Å": 6.99, "shortest_contact_between_layers_Å": 4.04}, "structure": {"free_layer": {"layer_group_in_its_standard_setting": "p-1", "cell": {"a": 7.444, "b": 9.769, "gamma": 100.52}, "columns": ["element", "x", "y", "height_Å", "moment_within_its_sphere_μB"], "atoms": [["Ti", 0.3305, 0.3239, -0.008, 0.0], ["Ti", 0.8305, 0.3239, -0.008, 0.0], ["Ti", 0.1695, 0.6761, 0.008, 0.0], ["Ti", 0.6695, 0.6761, 0.008, 0.0], ["Mo", 0.0, 0.0, 0.0, 1.64], ["Mo", 0.5, 0.0, 0.0, -1.64], ["Te", 0.2772, 0.1101, -1.781, 0.0], ["Te", 0.7772, 0.1101, -1.781, 0.0], ["Te", 0.4439, 0.7772, -1.769, 0.0], ["Te", 0.9439, 0.7772, -1.769, 0.0], ["Te", 0.1103, 0.4437, -1.7, -0.01], ["Te", 0.6103, 0.4437, -1.7, 0.01], ["Te", 0.3897, 0.5563, 1.7, 0.01], ["Te", 0.8897, 0.5563, 1.7, -0.01], ["Te", 0.0561, 0.2228, 1.769, 0.0], ["Te", 0.5561, 0.2228, 1.769, 0.0], ["Te", 0.2228, 0.8899, 1.781, 0.0], ["Te", 0.7228, 0.8899, 1.781, 0.0]], "relaxed_in": "r²SCAN+rVV10"}, "bulk_crystal": {"cell": {"a": 17.606, "b": 3.722, "c": 8.179, "beta": 111.22}, "sites": [["Ti", "4i", 0.3386, 0, 0.6759], ["Mo", "2a", 0, 0, 0], ["Te", "4i", 0.1674, 0, 0.0817], ["Te", "4i", 0.1681, 0, 0.5794], ["Te", "4i", 0.4984, 0, 0.2519]], "relaxed_in": "r²SCAN+rVV10", "starting_structure": "a calculated one from the Alexandria database"}}, "ground_state": {"method": "r²SCAN+rVV10", "program": "dft", "energy_above_hull_meV_per_atom": 65, "magnetic_order": "antiferromagnetic"}, "notes_on_the_results": {"notes": ["By an estimate from runs of rigid layers, the crystal would gain 1.3 meV/Å² by sliding its layers to another stacking.", "The cell given is the layer's magnetic one, with 2 times the area of its chemical cell.", "The remaining notes are on the crystal's structure and ground state.", "In its magnetic order, a distortion strains the crystal by up to 0.4%, which is averaged out in the structure that is given."]}, "run_times": {"this_property": ["r²SCAN+rVV10 single point, 11 runs (18 atoms, spin-polarised): from 34 s (48 k-points, cell with vacuum) to 2.7 min (480 k-points) on 16 vCPUs (AMD EPYC), summing to 22 min.", "r²SCAN+rVV10 relaxation in a fixed cell, 4 runs (18 atoms, 48 k-points, spin-polarised, cell with vacuum): from 43 s (5 steps) to 73 s (4 steps) on 16 vCPUs (AMD EPYC), summing to 4.2 min.", "r²SCAN+rVV10 single point with band energies (18 atoms, 48 k-points, bands at 127 k-points, spin-polarised, cell with vacuum): 3.4 min on 16 vCPUs (AMD EPYC).", "Together these used 8.0 vCPU-hours."]}}